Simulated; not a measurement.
{"material": "amorphous Si₉₃Al₇ oxide", "family": "silicate glasses and oxynitrides", "design": {"base": "Si", "second": "Al", "second_percent": 7, "third": null, "third_percent": 0, "fourth": null, "fourth_percent": 0, "nitrogen": 0}, "nominal_atomic_percent": {"Al": 2.36, "O": 66.27, "Si": 31.37}, "method": "One cell of this glass, which learned potentials quenched from the melt and DFT then relaxed. One cell's values scatter about the glass's. Springs kept the hot anions from pairing. So fast a quench leaves more disorder than a real glass has, and the composition may really crystallise or unmix. VASP then calculated the cells in r²SCAN+rVV10 at one k-point, without spin. A cell counts as relaxed if no force is over 0.15 eV/Å. A learned potential proposes how the ions follow a strain or a field, and directions in which it slides are pinned. That can leave one cell's modulus a fifth too high. The moduli are Voigt's averages, an upper bound. Neighbours are counted within 1.32 times the cation's usual distance to its three nearest anions, and their means are over the cations. The mean bond length averages each kind of bond's median. The formation energy is from the elements' crystals and molecules, whose runs had their own cutoff and k-meshes, with no correction. The electrons' responses are plain r²SCAN's. The spectrum is of independent electrons on a finer mesh, with the empty bands raised by HSE06's shift. Tauc's line is fitted where α is 30,000 to 200,000 per cm, and no gap is given where it ends well below the cells' lowest transitions. The index is at 633 nm, from ε∞ in a finite field, with that spectrum's dispersion.", "check_against_measurements": {"summary": "Against measurements on dense films and bulk glasses of oxides and oxynitrides, this method's mean error, and its root-mean-square error in a change, were: density 1% low and 5% (45 cases); Young's modulus 18% low and 21% (29 cases); index 1% high and 3% (34 cases); dielectric constant κ 3% low and 37% (76 cases); Tauc gap 13% low and 23% (31 cases, and 1 with no value). Over amorphous materials of all sorts, they were 1% high and 2% for 50 bond lengths, and 1% high and 13% for 53 coordination numbers. No formation energy or thermal conductivity was compared.", "properties": {"density": {"bar": "met", "least_change_taken_as_resolved": "12%"}, "Young's modulus": {"bar": "missed, with an error in a change of 21% (23% among films), against a bar of 11% and 64% for predicting no change", "least_change_taken_as_resolved": "26%"}, "refractive index": {"bar": "missed, with an error in a change of 4.1% among films, against a bar of 3.5% and 19% for predicting no change", "least_change_taken_as_resolved": "7%"}, "dielectric constant κ": {"bar": "missed, with an error in a change of 37% (45% among films), against a bar of 15% and 90% for predicting no change", "least_change_taken_as_resolved": "57%"}, "Tauc gap": {"bar": "missed, with an error in a change of 23%, against a bar of 9% and 39% for predicting no change", "least_change_taken_as_resolved": "26%"}, "mean bond length": {"bar": "missed, with an error in a change of 2.7% among films, against a bar of 2% and 22% for predicting no change", "least_change_taken_as_resolved": "4%"}, "mean coordination number": {"bar": "missed, with an error in a change of 13% (15% among films), against a bar of 10% and 69% for predicting no change", "least_change_taken_as_resolved": "17%"}}}, "atoms_in_the_cell": {"Al": 2, "O": 65, "Si": 31}, "density_g_per_cm3": 2.342, "youngs_modulus_gpa": 76.154, "mean_coordination": 4.0, "mean_bond_length_angstrom": 1.631, "formation_energy_ev_per_atom": -2.962, "static_dielectric_constant": 4.014, "refractive_index": 1.49, "tauc_gap_ev": 7.431, "bulk_modulus_gpa": 41.133, "shear_modulus_gpa": 31.959, "electronic_dielectric_constant": 2.197, "hse06_gap_between_levels_at_gamma_ev": 6.115, "failures": [], "structure_from_the_learned_potential": {"cubic_cell_side_angstrom": 11.21, "positions_angstrom": {"Al": [[6.032, 1.081, 9.879], [10.994, 6.804, 11.031]], "O": [[3.595, 7.471, 9.278], [5.84, 9.5, 1.114], [8.438, 6.627, 2.983], [4.95, 1.174, 0.067], [9.727, 6.243, 0.769], [6.784, 7.447, 7.584], [1.394, 4.192, 3.454], [6.954, 10.837, 10.276], [1.181, 7.331, 5.731], [0.79, 9.647, 0.992], [5.439, 3.404, 1.295], [5.614, 6.631, 5.225], [9.194, 0.297, 6.064], [8.406, 2.83, 5.59], [5.251, 5.369, 2.913], [0.434, 0.103, 5.381], [4.557, 1.589, 2.867], [3.212, 6.758, 4.001], [1.228, 7.159, 0.694], [3.423, 9.695, 7.746], [6.0, 4.08, 5.96], [2.94, 2.478, 1.024], [0.453, 3.233, 1.139], [4.402, 5.124, 7.817], [10.186, 6.786, 4.818], [8.105, 5.349, 5.266], [5.436, 9.086, 6.075], [4.293, 2.572, 6.997], [9.973, 4.395, 2.698], [1.183, 1.751, 10.265], [4.577, 9.736, 10.126], [8.827, 4.189, 8.552], [2.889, 9.147, 5.143], [1.946, 5.764, 8.265], [0.552, 3.458, 8.411], [5.33, 7.926, 3.013], [10.916, 8.33, 9.952], [3.278, 8.694, 1.49], [8.625, 6.63, 9.303], [5.306, 0.682, 8.274], [7.586, 4.825, 1.429], [10.976, 5.541, 9.693], [4.218, 0.512, 5.483], [8.305, 1.676, 7.936], [1.654, 2.436, 5.411], [10.74, 9.783, 7.431], [2.006, 9.608, 9.861], [3.603, 7.329, 6.761], [10.322, 6.21, 7.327], [2.29, 0.586, 3.646], [3.304, 4.461, 5.481], [9.868, 2.269, 9.867], [0.638, 4.809, 5.811], [6.564, 1.109, 6.03], [8.603, 9.104, 8.674], [1.97, 4.25, 10.49], [7.097, 2.523, 9.974], [10.689, 10.637, 9.938], [11.18, 1.071, 7.809], [7.829, 7.978, 5.229], [11.199, 2.01, 3.452], [1.279, 8.272, 3.194], [6.678, 8.182, 10.173], [6.959, 3.553, 3.57], [4.436, 10.31, 3.228]], "Si": [[1.693, 8.391, 1.631], [2.119, 7.854, 4.518], [8.973, 5.49, 1.944], [4.824, 6.629, 3.796], [0.115, 3.471, 2.7], [4.703, 9.144, 2.178], [10.68, 0.036, 6.664], [1.17, 4.713, 9.182], [10.119, 9.482, 8.891], [1.681, 2.873, 0.153], [8.092, 1.451, 6.376], [3.853, 8.909, 6.416], [6.427, 7.795, 6.026], [5.092, 1.159, 6.76], [7.345, 3.939, 5.083], [11.195, 6.267, 5.942], [9.612, 5.567, 8.626], [8.449, 2.691, 9.171], [1.807, 4.0, 5.032], [6.304, 4.297, 2.285], [1.071, 1.264, 4.445], [0.064, 2.031, 9.098], [6.075, 9.609, 10.735], [4.508, 2.084, 1.291], [3.437, 6.404, 8.058], [3.426, 9.11, 9.264], [4.505, 4.084, 6.546], [7.606, 7.833, 8.924], [8.609, 6.709, 4.567], [0.621, 9.684, 10.618], [3.908, 0.474, 3.864]]}}, "structure_relaxed_by_dft": {"cubic_cell_side_angstrom": 11.168, "positions_angstrom": {"Al": [[6.012, 1.074, 9.86], [10.968, 6.776, 10.981]], "O": [[3.578, 7.465, 9.253], [5.849, 9.47, 1.13], [8.376, 6.602, 2.966], [4.939, 1.14, 0.095], [9.698, 6.231, 0.761], [6.736, 7.4, 7.568], [1.386, 4.182, 3.431], [6.956, 10.801, 10.241], [1.178, 7.331, 5.737], [0.789, 9.635, 0.997], [5.401, 3.394, 1.28], [5.594, 6.59, 5.22], [9.138, 0.244, 6.042], [8.39, 2.791, 5.564], [5.225, 5.338, 2.908], [0.426, 0.084, 5.343], [4.536, 1.607, 2.884], [3.19, 6.733, 3.996], [1.242, 7.144, 0.679], [3.418, 9.689, 7.717], [5.991, 4.043, 5.937], [2.914, 2.444, 1.026], [0.439, 3.238, 1.114], [4.403, 5.12, 7.797], [10.168, 6.758, 4.771], [8.097, 5.321, 5.254], [5.431, 9.069, 6.041], [4.27, 2.567, 7.004], [9.918, 4.383, 2.689], [1.184, 1.729, 10.212], [4.564, 9.721, 10.109], [8.787, 4.168, 8.494], [2.881, 9.138, 5.116], [1.939, 5.755, 8.221], [0.557, 3.439, 8.353], [5.321, 7.897, 3.025], [10.881, 8.293, 9.91], [3.277, 8.684, 1.501], [8.593, 6.603, 9.283], [5.284, 0.67, 8.268], [7.546, 4.812, 1.389], [10.937, 5.513, 9.65], [4.174, 0.51, 5.484], [8.271, 1.649, 7.91], [1.652, 2.418, 5.377], [10.719, 9.713, 7.398], [1.991, 9.603, 9.82], [3.601, 7.322, 6.733], [10.272, 6.207, 7.295], [2.276, 0.567, 3.61], [3.304, 4.443, 5.459], [9.835, 2.271, 9.827], [0.644, 4.795, 5.797], [6.521, 1.1, 6.012], [8.556, 9.066, 8.625], [1.978, 4.229, 10.436], [7.06, 2.521, 9.941], [10.618, 10.6, 9.9], [11.124, 1.051, 7.765], [7.814, 7.948, 5.226], [11.145, 2.001, 3.426], [1.261, 8.245, 3.185], [6.645, 8.144, 10.152], [6.955, 3.542, 3.541], [4.454, 10.284, 3.237]], "Si": [[1.693, 8.374, 1.628], [2.105, 7.839, 4.509], [8.929, 5.474, 1.923], [4.802, 6.596, 3.793], [0.101, 3.464, 2.679], [4.706, 9.116, 2.187], [10.636, 0.001, 6.626], [1.172, 4.693, 9.131], [10.075, 9.43, 8.852], [1.671, 2.857, 0.142], [8.057, 1.416, 6.349], [3.847, 8.902, 6.387], [6.405, 7.763, 6.009], [5.055, 1.15, 6.758], [7.337, 3.912, 5.06], [11.158, 6.254, 5.92], [9.571, 5.545, 8.589], [8.41, 2.68, 9.133], [1.806, 3.985, 5.008], [6.279, 4.281, 2.262], [1.057, 1.249, 4.413], [0.065, 2.016, 9.046], [6.065, 9.58, 10.71], [4.483, 2.068, 1.3], [3.432, 6.398, 8.029], [3.414, 9.105, 9.236], [4.5, 4.073, 6.532], [7.565, 7.795, 8.899], [8.586, 6.685, 4.546], [0.609, 9.667, 10.583], [3.888, 0.474, 3.863]]}}, "run_times": ["melt and quench on the learned potential PET-MAD-S 1.6 (with VASP's single points, to correct its pressure), 6 runs (98 to 101 atoms): 4,573 to 7,019 s each on 4 vCPUs (AMD EPYC).", "r²SCAN+rVV10 relaxation in VASP, 6 runs (98 to 101 atoms): 194 to 429 s each on 16 vCPUs (AMD EPYC, Intel Xeon).", "r²SCAN response to a field in VASP, 4 runs (98 to 101 atoms): 795 to 1,609 s each on 16 vCPUs (AMD EPYC).", "r²SCAN+rVV10 force constants in VASP, 4 runs (98 to 101 atoms): 431 to 676 s each on 16 vCPUs (AMD EPYC, Intel Xeon).", "r²SCAN+rVV10 elastic constants in VASP, 6 runs (98 to 101 atoms): 704 to 1,877 s each on 16 vCPUs (AMD EPYC).", "HSE06 levels in VASP, 4 runs (98 to 101 atoms): 101 to 194 s each on 16 vCPUs (AMD EPYC, Intel Xeon).", "r²SCAN optical spectrum in VASP, 4 runs (98 to 101 atoms): 331 to 702 s each on 16 vCPUs (AMD EPYC, Intel Xeon).", "r²SCAN response to a field in VASP (again, by damped steps, as the Born charges had missed their sum rule), 3 runs (98 to 100 atoms): 1,915 to 2,421 s each on 16 vCPUs (AMD EPYC)."]}